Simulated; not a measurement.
{"formula": "RhAu7", "space_group": "Fm-3m", "property": "Bader charges", "method": {"name": "r²SCAN, with Bader's analysis of the density", "program": "our DFT code", "known_error": "In our tests on over 100 crystals, our DFT code's and VASP's mean charges of an element differed by 0.01 e in the median, and by about 0.3 e at most, in perchlorates, where our DFT code's match a calculation with all the electrons."}, "notes": ["Sites are numbered by element in the order of the structure's list, and are given only where an element's atoms differ by 0.05 e or more.", "A Bader charge is not an oxidation state: in a salt it's usually smaller, and in an alloy it also counts how the atoms share the space.", "Our own script averages the atoms' charges, and gives any maximum of the density on a bond between two like atoms of a non-metal or metalloid to those atoms.", "Electrons between the atoms, as in an electride, count as an atom's unless the density has a maximum there.", "The values leave out spin–orbit coupling."], "structure": {"cell": {"a": 8.167}, "sites": [["Rh", "4a", 0, 0, 0], ["Au", "4b", 0.5, 0.5, 0.5], ["Au", "24d", 0, 0.25, 0.25]], "relaxed_in": "r²SCAN", "starting_structure": "a calculated one from the Alexandria database"}, "values": {"mean_charges_e": {"Rh": 0.1, "Au": -0.01}, "charges_of_unlike_sites_e": {"Au1": 0.05, "Au2": -0.03}, "mean_basin_volumes_Å3": {"Rh": 15.8, "Au": 17.2}}, "ground_state": {"method": "r²SCAN", "program": "our DFT code", "energy_above_hull_meV_per_atom": 71, "magnetic_order": "none"}, "run_times": {"this_property": ["Our DFT code, r²SCAN single point with Bader charges (8 atoms, 9×9×9 k-mesh): 11 s on 4 vCPUs (AMD EPYC)."]}}